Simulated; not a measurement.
{"formula": "La2PdZn3Ga4", "space_group": "P-4m2", "property": "plasma frequency and Fermi velocity", "method": {"name": "r²SCAN", "program": "The DFT code and BoltzTraP2 26.3.1", "known_error": "In our tests on 28 metals, its plasma frequencies missed the measured ones by 13% in the median and were mostly too high, most of all in the magnets Fe and FeSn, at 1.7 and 2.6 times the measured."}, "notes": ["BoltzTraP2 interpolated the bands from 252 irreducible k-points. The sums over the Fermi surface are at 300 K, without spin–orbit coupling. The plasma frequency is Drude's, unscreened. All electrons are taken to have one mean free path λ, which isn't calculated. Correlations that make electrons heavier are left out."], "structure": {"cell": {"a": 4.318, "c": 10.476}, "sites": [["La", "2g", 0, 0.5, 0.2491], ["Pd", "1a", 0, 0, 0], ["Zn", "1b", 0.5, 0.5, 0], ["Zn", "2g", 0, 0.5, 0.6334], ["Ga", "1c", 0.5, 0.5, 0.5], ["Ga", "1d", 0, 0, 0.5], ["Ga", "2g", 0, 0.5, 0.8719]], "relaxed_in": "r²SCAN", "starting_structure": "a calculated one from the Alexandria database"}, "values": {"plasma_frequency_eV": 4.66, "rms_fermi_velocity_1e5_m_per_s": 6.45, "resistivity_times_mean_free_path_1e-16_ohm_m2": 15.6, "lowest_plasma_frequency_eV": 4.21, "highest_plasma_frequency_eV": 4.87, "resistivity_times_mean_free_path_along_best_axis_1e-16_ohm_m2": 14.1, "resistivity_times_mean_free_path_along_worst_axis_1e-16_ohm_m2": 19.7}, "ground_state": {"method": "r²SCAN", "program": "dft", "energy_above_hull_meV_per_atom": 32, "magnetic_order": "none"}, "notes_on_the_results": {"notes": ["The plasma frequency is 4.87 eV in the ab plane and 4.21 along c, with a root mean square of 4.66. On their own k-mesh, these sums have 0.39 states per eV and atom at the Fermi level.", "The resistivity times λ is 14.1 × 10⁻¹⁶ Ω m² in the ab plane and 19.7 along c, with a harmonic mean of 15.6."]}, "run_times": {"this_property": ["r²SCAN single point with band energies (10 atoms, 256 k-points, bands at 50 k-points): 28 s on 4 vCPUs (AMD EPYC).", "r²SCAN single point with band energies, 4 runs (10 atoms, 256 k-points): from 10 s (bands at 115 k-points) to 34 s (bands at 320 k-points) on 16 vCPUs (AMD EPYC), summing to 91 s.", "BoltzTraP2, band interpolation and Boltzmann transport, 3 runs (10 atoms, 5 bands): from 5 s (50 irreducible k-points) to 7 s (252 irreducible k-points) on 4 vCPUs, summing to 18 s.", "Together these used 27 vCPU-minutes."]}}